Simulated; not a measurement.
{"formula": "Sc6IrPd5", "space_group": "Cmmm", "property": "Mössbauer parameters", "of": {"nucleus": "193Ir"}, "method": {"name": "r²SCAN", "program": "dft", "known_error": "These runs use's own PAW data, which differ from the ground state's."}, "notes": ["Spin–orbit coupling is left out, which can move the gradients at and beside Ir. In our tests it moved some heavy elements' by next to nothing, and Bi's in Bi₂Se₃ by over half."], "structure": {"cell": {"a": 4.638, "b": 13.912, "c": 6.561}, "sites": [["Sc", "4k", 0, 0, 0.244], ["Sc", "8n", 0, 0.3362, 0.2475], ["Ir", "2b", 0.5, 0, 0], ["Pd", "2c", 0.5, 0, 0.5], ["Pd", "4i", 0, 0.1689, 0], ["Pd", "4j", 0, 0.1672, 0.5]], "relaxed_in": "r²SCAN", "starting_structure": "a calculated one from the Alexandria database"}, "values": {"sites": {"Ir": {"isomer_shift_mm_per_s": 2.14, "quadrupole_splitting_mm_per_s": -0.29, "Vzz_1e21_V_per_m2": -1.72, "asymmetry": 0.79, "Vzz_axis": "along a"}}}, "ground_state": {"method": "r²SCAN", "program": "dft", "energy_above_hull_meV_per_atom": 0, "magnetic_order": "none"}, "notes_on_the_results": {"notes": ["The parameters are for atoms at rest. Velocities are for the γ ray of 73 keV. The splitting has the sign of eQVzz, for the ground level's tabulated quadrupole moment Q of +751 mb (Stone, IAEA, INDC(NDS)-0833, 2021).", "At Ir, a coarser mesh of k-points changes the quadrupole splitting by 0.07 mm/s.", "By Löwdin's projections in the DFT code, Ir's d orbitals hold 8.16 electrons, and dxy + dx²−y² − (dxz + dyz)/2 − dz² is 0.00, with z along the axis of Vzz. These counts move charge from anions to cations, so they compare only between sites with like neighbours, and to about 0.03 electron. A positive imbalance makes Vzz more positive, but uneven p orbitals, which aren't counted, often outweigh it.", "The isomer shift is against Ir metal, from the density at the nucleus by a straight line that is fitted to the measured shifts of 7 sites. So few sites make the known error itself unsure, and five of them are complex ions, which we calculated in salts of our own choice."]}, "run_times": {"this_property": ["r²SCAN single point with electric field gradients (12 atoms, 900 k-points): 54 s on 4 vCPUs (Intel Xeon).", "r²SCAN single point with electric field gradients on a coarser k-mesh as a check (12 atoms, 432 k-points): 80 s on 4 vCPUs (Intel Xeon).", "r²SCAN single point (12 atoms, 432 k-points): 36 s on 16 vCPUs (Intel Xeon).", "Together these used 19 vCPU-minutes."]}}